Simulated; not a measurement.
{"formula": "SrHfO3", "space_group": "Pnma", "property": "point defect", "of": {"defect": "Co on Hf's site"}, "method": {"name": "r²SCAN supercell at one k-point, searched from several starting structures in PBEsol, relaxed in VASP, given its energies by single points in our DFT code, corrected for its size, and set against HSE06's band edges, with VASP's changes of energy in a larger supercell of 200 atoms", "program": "VASP 6.6.1 for the supercells' structures, with our DFT code for their energies, our DFT code for the band edges and the permittivity, and pydefect 0.10.1 for the correction", "known_error": "Twenty-nine levels of Ti to Cu, nearly all in tetrahedral semiconductors, were 0.2 eV from measured ones on average, but both in gaps of over 3.5 eV were 0.8 too high; formation energies were 0.5 eV off for Schottky and Frenkel pairs, nearly all in halides, and a like calculation of neutral oxygen vacancies was 0.8 eV off; those tests had no larger supercell. All those tests but the oxygen vacancies' had VASP's energies for the supercells, and not our DFT code's. The cells weren't relaxed again in our DFT code, which would usually change the energies only slightly. A capture's relaxation and emission peak are more sensitive to that."}, "notes": ["Charges from +3 to −3 were calculated, in a supercell of 80 atoms whose images lie 11.5 Å apart. There, at one mean-value k-point, away from Γ, VASP relaxed 56 defect structures with PBEsol, and then, with r²SCAN, the best at each charge that the defect held. A relaxation stops, often at its first step in the second functional, once it is predicted to gain under 4 meV more in the first or 8 meV in the second, and that gain is counted. One that runs out of steps may have up to 50 meV left. The size correction (after Kumagai and Oba) uses a static permittivity of 27 to 31 by axis.", "The remaining notes are on the crystal's structure and ground state.", "The gap in r²SCAN is typically 20 to 30% too narrow, by our tests.", "With spin–orbit coupling a gap in r²SCAN is usually too narrow, so it needn't be nearer the real one than the gap without."], "values": {"host_band_gap_eV": 5.86, "stable_charges": [3, 2, 1, 0, -1, -2, -3], "transition_levels": [{"charges": "+3/+2", "above_valence_band_eV": 0.01, "below_conduction_band_eV": 5.85}, {"charges": "+2/+1", "above_valence_band_eV": 0.72, "below_conduction_band_eV": 5.14}, {"charges": "+1/0", "above_valence_band_eV": 1.24, "below_conduction_band_eV": 4.61}, {"charges": "0/-1", "above_valence_band_eV": 1.88, "below_conduction_band_eV": 3.98}, {"charges": "-1/-2", "above_valence_band_eV": 3.04, "below_conduction_band_eV": 2.81}, {"charges": "-2/-3", "above_valence_band_eV": 5.24, "below_conduction_band_eV": 0.62}], "formation_energy_with_fermi_level_at_valence_band_top_eV": {"+3": -0.73, "+2": -0.73, "+1": -0.01, "0": 1.23, "-1": 3.11, "-2": 6.16, "-3": 11.4}, "formation_energy_with_fermi_level_in_mid_gap_eV": 0.18, "growth_for_these_energies": {"favours_the_defect": "most", "chemical_potentials_from_elements_at_0_K_eV": {"Co": -1.89, "Hf": -9.85}, "in_equilibrium_with": ["O₂ gas at 1000 K and 1 bar", "solid SrCo₃O₆ (structure by analogy)", "solid Sr₅Co₄O₁₂ from the Materials Project"]}, "unpaired_electrons": {"+3": null, "+2": 3, "+1": 2, "0": 1, "-1": 0, "-2": 3, "-3": 2}, "capture_of_a_carrier": {"charge_before": 0, "captures": "electron", "zero_phonon_line_eV": 3.98, "relaxation_energy_eV": 0.71, "mean_phonon_energy_meV": 71, "huang_rhys_factor": 9.9, "classical_barrier_to_nonradiative_capture_eV": 3.76, "emission_peak_if_radiative_eV": 3.27, "emission_width_at_300_K_eV": 0.56}}, "structure": {"cell": {"a": 5.798, "b": 8.164, "c": 5.768}, "sites": [["Sr", "4c", 0.0264, 0.25, 0.4943], ["Hf", "4a", 0, 0, 0], ["O", "4c", 0.4849, 0.25, 0.5694], ["O", "8d", 0.2176, 0.5365, 0.7175]], "relaxed_in": "r²SCAN", "starting_structure": "a calculated one from the Materials Project"}, "ground_state": {"method": "r²SCAN", "program": "our DFT code", "energy_above_hull_meV_per_atom": 0, "magnetic_order": "none"}, "notes_on_the_results": {"notes": ["Aligned by the mean electrostatic potential, HSE06's valence-band top lies 0.72 eV below r²SCAN's, and its conduction-band bottom 0.36 eV above r²SCAN's, whose gap is 4.77 eV with the supercell's settings. These values leave out spin–orbit coupling, which narrows the ground state's gap by 0.11 eV. Unless it is said below, a deep level stays put while those edges move, so its depth changes by that edge's shift.", "The formation energies and levels are from single points in our DFT code with r²SCAN, at the same k-point, on the structures that VASP relaxed: the perfect cell's and the defect's at charges of +3, +2, +1, 0, −1, −2 and −3. The elements' energies are our DFT code's too, as the chemical potentials are. The structures, the spins, the orbitals that decide which states count, the changes in the larger supercell and the relaxation that follows a capture are VASP's. So are r²SCAN's own gap and band edges above, and the energy by which the perfect crystal traps a carrier, which therefore compares only roughly with the energies here.", "With r²SCAN, VASP also relaxed the states that are stable or nearly so in a larger supercell, of 200 atoms whose images lie 15.3 Å apart, and corrected them likewise. That changed their energies by +0.15 eV at +3, +0.05 eV at +2, −0.04 eV at +1, −0.02 eV at 0, −0.07 eV at −1, −0.03 eV at −2 and −0.04 eV at −3. The results include those changes, while the structures, the relaxation that follows a capture and any other state's energy are the first cell's. Counting from the valence-band top, the first cell alone gave (+3/+2) at 0.10 eV; (+2/+1) at 0.81 eV; (+1/0) at 1.23 eV; (0/−1) at 1.93 eV; (−1/−2) at 3.01 eV; (−2/−3) at 5.24 eV.", "At a charge of −1, it has 6 O at 2.00 Å, where Hf had 6 O at 2.08 Å. At a charge of −2, with three unpaired electrons and 89% of the atoms' spin on one Co, it has 6 O at 2.12 Å, where Hf had 6 O at 2.08 Å. At a charge of 0, with one unpaired electron and 93% of the atoms' spin on one Co, it has 6 O at 1.95 Å, where Hf had 6 O at 2.08 Å. At a charge of +1, with two unpaired electrons and 78% of the atoms' spin on one Co, it has 6 O at 1.90 to 1.95 Å, where Hf had 6 O at 2.08 Å. At a charge of −3, with two unpaired electrons and 90% of the atoms' spin on one Co, it has 6 O at 2.15 to 2.18 Å, where Hf had 6 O at 2.08 Å.", "At a charge of 0 the defect can capture an electron from the conduction-band bottom, which frees 3.98 eV. The atoms then move, by 1.3 amu^½ Å in mass-weighted distance, and give 0.71 eV to phonons, so the emission peaks at 3.27 eV. Of that relaxation, 0.38 eV is the correction for the cell's size, mostly for the ions' polarisation beyond it. The motion and its forces are only those within the cell. By the forces that set off that motion, the phonons' mean energy is 71 meV, and so the Huang–Rhys factor is 9.9. That makes the band 0.53 eV wide at half its height in the cold, and 0.56 eV at 300 K. The two states' parabolas cross 3.8 eV up, which is the classical barrier to capture without light. Any error in HSE06's gap passes into these energies. Stiff modes rule the phonons' mean energy, so the Huang–Rhys factor is a lower bound. This isn't the light of a transition within Co's own d or f shells, which wasn't calculated. In our tests in GaN, this method's emission peaks were 0.15 to 0.9 eV too low.", "Where Co has a partly filled d or f shell, its levels are less sure, since r²SCAN misplaces such a shell. At a charge of +3 a state with two unpaired electrons lay lowest in PBEsol, but had some of its charge in a band. So the one that was kept, with no unpaired electrons, may be an excited state, and that charge more stable than it seems. That near the valence-band top, and at so high a charge, (+3/+2) may not lie in the gap at all, given the error of the correction for the cell's size.", "O₂ is taken as no richer than at 1000 K and 1 bar, and all else is at 0 K. With the Fermi level less than 0.36 eV above the valence-band top, or less than 2.78 eV below the conduction-band bottom, its energy is below zero, so it would form until it had pushed the Fermi level back.", "The level (+3/+2) lies inside r²SCAN's own valence band, and would leave the gap if it moved with that edge to HSE06's. The level (+2/+1) lies inside r²SCAN's own valence band, and would leave the gap if it moved with that edge to HSE06's. By this method, the last hole at a charge of +3 is bound hardly more deeply, if at all, than one that traps itself in the perfect crystal, which gains 0.55 eV with its self-interaction avoided. So it may belong or pass to the host, and that charge may not be stable. Its structure at a charge of +3 and +2 isn't described here, and may differ by bonds that are broken or made. Only the nearest neighbours are listed, so longer bonds may be left out. HSE06 often makes so wide a gap too narrow, by a few tenths of an eV or, in the widest, by over 2 eV, so levels may lie further from one edge or both than is given, and one just inside the true gap may be missed. The edges' error also passes into the formation energies of charged states, and of those with a shallow or localised carrier."]}, "run_times": {"this_property": ["Our DFT code, r²SCAN single point, 9 runs: from 7 s (20 atoms, 36 k-points) to 8.1 min (80 atoms, 1 k-point, spin-polarised, charged cell) on 4 vCPUs, summing to 31 min.", "Our DFT code, HSE06 single point with band energies (20 atoms, 24 k-points, bands at 5 k-points): 2.0 min on 16 vCPUs (AMD EPYC).", "Our DFT code, r²SCAN single point with band energies (20 atoms, 64 k-points, bands at 4 k-points): 17 s on 4 vCPUs (AMD EPYC).", "Our DFT code, r²SCAN DFPT Γ-point phonons, permittivity and Born charges with their ground state (20 atoms, 36 k-points, further k-points of its own for the field's response): 66 s on 16 vCPUs (AMD EPYC).", "pydefect, finite-size charge corrections, 70 runs: 1 to 3 s each on 4 vCPUs, summing to 2.8 min.", "Its runs, timed or not, include those on the perfect crystal, and any on an element, but not those behind its hull of competing phases."]}}